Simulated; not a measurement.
{"formula": "RbTiO(PO4)", "space_group": "Pna2_1", "property": "the elastic constants, and the bulk, shear and Young's moduli", "method": {"name": "small strains, starting from the crystal as relaxed in revPBE+D3", "program": "our DFT code", "run_in": "revPBE+D3", "as_run": ["Our DFT code strained the relaxed crystal, in revPBE+D3."], "in_general": "The cell is strained slightly along each independent direction, its atoms are relaxed, and the elastic constants are read from the stresses, in the ground state's own method and magnetic order. The moduli are Hill's means for a dense polycrystal at 0 K. They say how a perfect crystal gives at first, and nothing of when it yields or breaks. Our DFT code, VASP or ABINIT gives the forces and stresses, and our own scripts fit the constants to them. Outside our DFT code they also relax the atoms, and they correct VASP's stress for its cutoff."}, "notes": ["Our DFT code strained the relaxed crystal, in revPBE+D3."], "values": {"bulk_modulus_in_GPa": 81, "shear_modulus_in_GPa": 50, "Young's_modulus_in_GPa": 124}, "structure": {"cell": {"a": 13.047, "b": 6.565, "c": 10.566}, "sites": [["Rb", "4a", 0.1063, 0.1917, 0], ["Rb", "4a", 0.112, 0.7854, 0.2466], ["Ti", "4a", 0.1284, 0.4996, 0.5782], ["Ti", "4a", 0.247, 0.7627, 0.8277], ["P", "4a", 0.0004, 0.3311, 0.323], ["P", "4a", 0.1795, 0.0036, 0.5708], ["O", "4a", 0.0124, 0.4778, 0.4355], ["O", "4a", 0.0131, 0.5424, 0.6988], ["O", "4a", 0.0949, 0.8093, 0.8443], ["O", "4a", 0.098, 0.1983, 0.3029], ["O", "4a", 0.1117, 0.1919, 0.6008], ["O", "4a", 0.1136, 0.8145, 0.5386], ["O", "4a", 0.2202, 0.4592, 0.4409], ["O", "4a", 0.2223, 0.5496, 0.6947], ["O", "4a", 0.2486, 0.4607, 0.1854], ["O", "4a", 0.2472, 0.5456, 0.9563]], "relaxed_in": "revPBE+D3", "starting_structure": "a measured one from the Crystallography Open Database"}, "notes_on_the_results": {"notes": ["Elastic constants in GPa (atoms relaxed under strains of about 1%, x along a and y in the plane of a and b): C₁₁ = 150, C₁₂ = 39.7, C₁₃ = 44.2, C₂₂ = 148, C₂₃ = 55.5, C₃₃ = 153, C₄₄ = 50.6, C₅₅ = 50.7, C₆₆ = 43.8.", "A polycrystal, by Hill's mean: bulk modulus 81.0 GPa, shear modulus 49.6 GPa, Young's modulus 124 GPa, Poisson's ratio 0.25."]}, "run_times": {"this_calculation": ["Our DFT code, revPBE+D3 relaxation in a fixed cell for the elastic constants, 7 runs (64 atoms, 24 k-points): from 41 s (2 steps) to 2.5 min (8 steps) on 16 vCPUs, summing to 12 min."]}}